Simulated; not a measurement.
{"material": "amorphous Zn₆₄In₂₆Mg₁₀ oxide", "family": "amorphous oxide semiconductors", "design": {"base": "Zn", "second": "In", "second_percent": 26, "third": "Mg", "third_percent": 10, "fourth": null, "fourth_percent": 0}, "nominal_atomic_percent": {"In": 12.21, "Mg": 4.69, "O": 53.05, "Zn": 30.05}, "method": "One cell of this glass, which learned potentials quenched from the melt and DFT then relaxed. One cell's values scatter about the glass's. Springs kept the hot anions from pairing. So fast a quench leaves more disorder than a real glass has, and the composition may really crystallise or unmix. VASP then calculated the cells in r²SCAN+rVV10 at one k-point, without spin. A cell counts as relaxed if no force is over 0.15 eV/Å. A learned potential proposes how the ions follow a strain or a field, and directions in which it slides are pinned. That can leave one cell's modulus a fifth too high. The moduli are Voigt's averages, an upper bound. Neighbours are counted within 1.32 times the cation's usual distance to its three nearest anions, and their means are over the cations. The mean bond length averages each kind of bond's median. The formation energy is from the elements' crystals and molecules, whose runs had their own cutoff and k-meshes, with no correction. The electrons' responses are plain r²SCAN's. The spectrum is of independent electrons on a finer mesh, with the empty bands raised by HSE06's shift. Tauc's line is fitted where α is 30,000 to 200,000 per cm, and no gap is given where it ends well below the cells' lowest transitions. The index is at 633 nm, from ε∞ in a finite field, with that spectrum's dispersion.", "check_against_measurements": {"summary": "Against measurements on dense films and bulk glasses of oxides and oxynitrides, this method's mean error, and its root-mean-square error in a change, were: density 1% low and 5% (45 cases); Young's modulus 18% low and 21% (29 cases); index 1% high and 3% (34 cases); dielectric constant κ 3% low and 37% (76 cases); Tauc gap 13% low and 23% (31 cases, and 1 with no value). Over amorphous materials of all sorts, they were 1% high and 2% for 50 bond lengths, and 1% high and 13% for 53 coordination numbers. No formation energy or thermal conductivity was compared.", "properties": {"density": {"bar": "met", "least_change_taken_as_resolved": "12%"}, "Young's modulus": {"bar": "missed, with an error in a change of 21% (23% among films), against a bar of 11% and 64% for predicting no change", "least_change_taken_as_resolved": "26%"}, "refractive index": {"bar": "missed, with an error in a change of 4.1% among films, against a bar of 3.5% and 19% for predicting no change", "least_change_taken_as_resolved": "7%"}, "dielectric constant κ": {"bar": "missed, with an error in a change of 37% (45% among films), against a bar of 15% and 90% for predicting no change", "least_change_taken_as_resolved": "57%"}, "mean bond length": {"bar": "missed, with an error in a change of 2.7% among films, against a bar of 2% and 22% for predicting no change", "least_change_taken_as_resolved": "4%"}, "mean coordination number": {"bar": "missed, with an error in a change of 13% (15% among films), against a bar of 10% and 69% for predicting no change", "least_change_taken_as_resolved": "17%"}}}, "atoms_in_the_cell": {"In": 12, "Mg": 5, "O": 53, "Zn": 30}, "density_g_per_cm3": 5.668, "youngs_modulus_gpa": 105.344, "mean_coordination": 4.511, "mean_bond_length_angstrom": 2.046, "formation_energy_ev_per_atom": -1.737, "bulk_modulus_gpa": 111.673, "shear_modulus_gpa": 39.226, "failures": [], "structure_from_the_learned_potential": {"cubic_cell_side_angstrom": 10.844, "positions_angstrom": {"In": [[9.645, 2.192, 0.451], [2.335, 0.37, 6.12], [1.906, 9.709, 8.865], [7.803, 0.983, 3.089], [9.05, 6.045, 5.586], [2.155, 8.903, 3.523], [7.744, 6.865, 10.014], [7.135, 3.255, 5.333], [4.233, 8.433, 5.953], [0.047, 6.194, 2.986], [9.007, 3.92, 8.396], [5.695, 5.626, 7.165]], "Mg": [[3.264, 9.52, 0.733], [7.525, 1.134, 8.58], [1.779, 3.376, 2.439], [2.406, 6.576, 0.84], [9.88, 1.684, 6.127]], "O": [[6.062, 2.045, 3.856], [5.976, 7.222, 5.488], [9.573, 5.336, 1.619], [7.765, 4.975, 4.067], [1.749, 10.806, 2.515], [4.489, 10.754, 1.585], [0.261, 6.553, 6.696], [6.803, 1.784, 6.823], [9.349, 5.798, 9.267], [7.838, 4.826, 6.879], [0.509, 8.077, 2.312], [5.33, 4.376, 5.514], [2.449, 4.591, 5.326], [4.754, 5.222, 2.805], [7.739, 9.924, 9.043], [8.872, 8.098, 0.426], [3.365, 7.966, 1.893], [8.0, 2.772, 9.81], [0.479, 9.485, 4.897], [9.684, 10.779, 2.722], [0.108, 2.523, 2.159], [3.593, 10.192, 4.564], [3.806, 6.738, 7.392], [8.627, 8.086, 6.316], [9.487, 1.084, 7.911], [9.902, 0.214, 10.687], [6.445, 7.767, 2.516], [6.316, 7.21, 8.583], [5.655, 9.74, 6.892], [3.293, 2.594, 3.322], [10.452, 4.808, 4.444], [4.076, 1.593, 6.293], [1.762, 0.835, 8.189], [3.893, 9.157, 9.697], [10.537, 3.359, 7.106], [0.866, 1.658, 5.253], [8.863, 2.2, 4.565], [9.053, 7.387, 3.752], [4.063, 6.14, 10.722], [8.166, 2.739, 1.814], [1.409, 9.441, 0.017], [5.576, 1.065, 9.303], [6.856, 5.669, 0.604], [6.807, 10.199, 4.179], [1.824, 5.294, 2.236], [10.774, 3.349, 9.957], [7.064, 0.078, 1.264], [2.804, 7.299, 4.748], [2.593, 9.309, 6.974], [10.838, 8.813, 8.371], [0.92, 6.566, 10.383], [5.272, 3.031, 0.738], [5.143, 4.116, 8.522]], "Zn": [[0.788, 3.73, 5.581], [9.698, 10.27, 8.788], [6.004, 5.82, 4.138], [10.555, 5.085, 10.82], [4.294, 7.307, 9.188], [3.797, 3.18, 5.227], [5.927, 9.638, 2.391], [3.557, 0.708, 3.084], [10.82, 8.1, 0.357], [3.132, 5.681, 3.734], [5.075, 3.26, 2.674], [9.229, 3.756, 3.151], [4.77, 4.418, 10.326], [0.359, 10.621, 1.201], [10.684, 8.533, 6.395], [0.092, 6.811, 8.603], [9.962, 9.087, 3.532], [8.041, 6.63, 2.099], [0.429, 2.096, 8.513], [5.551, 1.09, 0.402], [8.218, 9.923, 0.177], [5.772, 0.495, 5.559], [0.294, 1.042, 3.515], [2.175, 6.268, 6.387], [5.084, 6.742, 1.539], [7.251, 8.711, 7.535], [7.138, 3.745, 0.502], [7.38, 8.408, 4.658], [5.092, 2.341, 7.831], [5.092, 10.218, 8.659]]}}, "structure_relaxed_by_dft": {"cubic_cell_side_angstrom": 10.808, "positions_angstrom": {"In": [[9.594, 2.194, 0.438], [2.317, 0.361, 6.085], [1.934, 9.669, 8.824], [7.763, 0.972, 3.086], [9.053, 6.045, 5.571], [2.157, 8.876, 3.494], [7.728, 6.843, 10.059], [7.115, 3.268, 5.293], [4.215, 8.412, 5.944], [0.045, 6.176, 2.95], [8.973, 3.919, 8.353], [5.691, 5.619, 7.16]], "Mg": [[3.284, 9.489, 0.715], [7.492, 1.169, 8.546], [1.778, 3.342, 2.361], [2.406, 6.551, 0.828], [9.84, 1.678, 6.121]], "O": [[6.028, 2.042, 3.849], [5.965, 7.205, 5.515], [9.555, 5.265, 1.608], [7.709, 5.008, 3.984], [1.747, 10.786, 2.515], [4.468, 10.723, 1.588], [0.246, 6.552, 6.65], [6.786, 1.801, 6.787], [9.308, 5.783, 9.24], [7.818, 4.822, 6.82], [0.521, 8.058, 2.287], [5.311, 4.366, 5.509], [2.443, 4.58, 5.335], [4.712, 5.205, 2.796], [7.632, 9.921, 9.018], [8.898, 8.131, 0.349], [3.365, 7.94, 1.873], [7.969, 2.785, 9.778], [0.483, 9.504, 4.846], [9.633, 10.748, 2.695], [0.099, 2.493, 2.149], [3.605, 10.145, 4.547], [3.799, 6.721, 7.371], [8.624, 8.08, 6.284], [9.436, 1.085, 7.9], [9.872, 0.226, 10.646], [6.424, 7.723, 2.565], [6.323, 7.176, 8.592], [5.638, 9.7, 6.873], [3.262, 2.602, 3.308], [10.414, 4.791, 4.418], [4.051, 1.575, 6.263], [1.751, 0.821, 8.144], [3.925, 9.136, 9.665], [10.503, 3.352, 7.083], [0.85, 1.651, 5.25], [8.834, 2.199, 4.552], [9.052, 7.346, 3.743], [4.052, 6.117, 10.69], [8.124, 2.716, 1.814], [1.441, 9.438, 0.006], [5.564, 1.097, 9.275], [6.826, 5.642, 0.666], [6.779, 10.167, 4.17], [1.814, 5.26, 2.202], [10.758, 3.332, 9.932], [7.022, 0.081, 1.271], [2.795, 7.278, 4.719], [2.533, 9.247, 6.919], [10.806, 8.805, 8.339], [0.942, 6.557, 10.319], [5.212, 3.021, 0.736], [5.129, 4.103, 8.487]], "Zn": [[0.787, 3.703, 5.548], [9.634, 10.224, 8.772], [5.904, 5.823, 4.163], [10.536, 5.08, 10.766], [4.293, 7.283, 9.166], [3.787, 3.167, 5.206], [5.89, 9.59, 2.397], [3.558, 0.721, 3.091], [0.007, 8.103, 0.322], [3.085, 5.635, 3.732], [5.056, 3.262, 2.667], [9.279, 3.68, 3.123], [4.721, 4.389, 10.283], [0.381, 10.618, 1.182], [10.678, 8.552, 6.357], [0.062, 6.812, 8.559], [9.914, 9.052, 3.479], [7.922, 6.348, 2.288], [0.435, 2.087, 8.496], [5.523, 1.092, 0.4], [8.186, 9.909, 0.199], [5.739, 0.491, 5.545], [0.286, 1.002, 3.53], [2.163, 6.254, 6.374], [5.068, 6.721, 1.539], [7.241, 8.661, 7.493], [7.08, 3.717, 0.512], [7.352, 8.371, 4.621], [5.055, 2.325, 7.796], [5.248, 10.137, 8.706]]}}, "run_times": ["melt and quench on the learned potential PET-MAD-S 1.6 (with VASP's single points, to correct its pressure), 6 runs (96 to 100 atoms): 2,730 to 3,891 s each on 16 vCPUs (AMD EPYC).", "r²SCAN+rVV10 relaxation in VASP, 6 runs (96 to 100 atoms): 775 to 3,346 s each on 16 vCPUs (AMD EPYC).", "r²SCAN response to a field in VASP, 4 runs (98 to 100 atoms): 2,944 to 5,746 s each on 16 vCPUs (AMD EPYC).", "r²SCAN+rVV10 force constants in VASP, 4 runs (98 to 100 atoms): 1,566 to 2,455 s each on 16 vCPUs (AMD EPYC, Intel Xeon).", "r²SCAN+rVV10 elastic constants in VASP, 6 runs (96 to 100 atoms): 2,382 to 5,541 s each on 16 vCPUs (AMD EPYC, Intel Xeon).", "HSE06 levels in VASP, 4 runs (98 to 100 atoms): 219 to 715 s each on 16 vCPUs (Intel Xeon).", "r²SCAN optical spectrum in VASP, 4 runs (98 to 100 atoms): 1,689 to 3,594 s each on 16 vCPUs (AMD EPYC).", "r²SCAN response to a field in VASP (again, by damped steps, as the Born charges had missed their sum rule), 2 runs (98 to 100 atoms): 2,645 to 2,891 s each on 16 vCPUs (Intel Xeon)."]}